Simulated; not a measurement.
{"formula": "Al2W3O12", "space_group": "Pbcn", "property": "the optical frequencies, with the atoms that move in each", "method": {"name": "lattice dynamics at Γ, starting from the crystal as relaxed in PBE+U (U = 6.2 eV on W)", "program": "our DFT code", "run_in": "PBE+U", "as_run": ["Our DFT code calculated the vibrations at Γ by perturbation theory in PBE+U, for the relaxed crystal."], "in_general": "The harmonic frequencies at the zone centre of the primitive cell are calculated in the ground state's own method and magnetic order, for a metal or an insulator. They leave out the longitudinal shift, anharmonicity and the rest of the zone, so they can't show that a crystal is stable. Against 15 or more crystals' measurements, r²SCAN's and HSE06's highest frequency was typically 2 or 3% off, more if soft. Our DFT code gives the force constants, or VASP the forces on displaced atoms, from which our own scripts take them. The scripts impose the crystal's symmetry and the acoustic sum rule, and find the modes."}, "notes": ["Our DFT code calculated the vibrations at Γ by perturbation theory in PBE+U, for the relaxed crystal."], "structure": {"cell": {"a": 12.843, "b": 9.184, "c": 9.269}, "sites": [["Al", "8d", 0.1182, 0.2502, 0.0331], ["W", "4c", 0, 0.5263, 0.25], ["W", "8d", 0.1446, 0.1067, 0.3846], ["O", "8d", 0.0227, 0.185, 0.4341], ["O", "8d", 0.0682, 0.3621, 0.8757], ["O", "8d", 0.092, 0.4131, 0.1582], ["O", "8d", 0.1394, 0.0857, 0.9123], ["O", "8d", 0.1648, 0.1415, 0.1966], ["O", "8d", 0.2455, 0.1852, 0.4923]], "relaxed_in": "PBE+U (U = 6.2 eV on W)", "starting_structure": "a calculated one from the Materials Project"}, "values": {"lowest_optical_vibration_at_Γ_in_cm⁻¹": 38, "highest_vibration_at_Γ_without_the_longitudinal_shift_in_cm⁻¹": 1020}, "notes_on_the_results": {"notes": ["Optical vibrations at Γ in cm⁻¹, each with the element that has the largest share of its kinetic energy: 38 (83% O), 54 (56% O), 54 (59% W), 57 (65% W), 63 (65% W), 68 (61% W), 68 (64% W), 69 (50% O), 71 (54% W), 74 (54% W), 75 (64% W), 79 (72% W), 87 (80% O), 88 (79% O), 88 (55% O), 90 (62% W), 90 (55% O), 91 (65% W), 91 (70% W), 97 (63% W), 99 (68% W), 102 (66% O), 105 (68% W), 105 (69% O), 109 (53% W), 110 (74% W), 115 (58% O), 116 (50% W), 119 (75% W), 120 (74% W), 124 (78% W), 125 (72% W), 125 (61% W), 126 (53% W), 128 (66% W), 130 (72% W), 130 (75% W), 146 (78% O), 149 (66% W), 154 (74% O), 155 (69% O), 155 (61% W), 156 (95% O), 156 (61% W), 157 (53% O), 168 (83% O), 176 (71% O), 188 (86% O), 188 (75% O), 189 (83% O), 193 (83% O), 200 (88% O), 202 (81% O), 206 (77% O), 207 (75% O), 214 (90% O), 217 (90% O), 219 (79% O), 219 (83% O), 222 (84% O), 228 (91% O), 231 (91% O), 237 (86% O), 240 (91% O), 242 (90% O), 257 (95% O), 258 (79% O), 264 (82% O), 265 (97% O), 265 (73% O), 266 (74% O), 272 (90% O), 273 (81% O), 273 (82% O), 279 (81% O), 279 (90% O), 280 (78% O), 284 (86% O), 284 (78% O), 285 (88% O), 288 (81% O), 289 (79% O), 290 (78% O), 290 (87% O), 292 (86% O), 293 (88% O), 296 (88% O), 301 (85% O), 302 (87% O), 302 (92% O), 308 (77% O), 309 (82% O), 310 (88% O), 312 (93% O), 320 (92% O), 322 (77% O), 323 (88% O), 323 (83% O), 329 (88% O), 331 (82% O), 333 (91% O), 334 (83% O), 335 (87% O), 338 (83% O), 338 (76% O), 343 (72% O), 344 (84% O), 344 (92% O), 349 (86% O), 351 (70% O), 351 (96% O), 355 (77% O), 356 (85% O), 357 (96% O), 361 (74% O), 363 (94% O), 363 (88% O), 370 (67% O), 374 (84% O), 375 (95% O), 376 (74% O), 377 (86% O), 378 (79% O), 380 (80% O), 380 (93% O), 381 (85% O), 383 (97% O), 387 (81% O), 392 (78% O), 397 (72% Al), 399 (59% Al), 401 (71% Al), 401 (69% Al), 406 (59% Al), 406 (69% Al), 407 (51% Al), 408 (65% Al), 409 (64% Al), 410 (50% O), 413 (49% O), 414 (61% Al), 417 (50% Al), 422 (48% Al), 430 (53% Al), 437 (55% Al), 443 (72% Al), 447 (74% Al), 448 (65% Al), 448 (52% Al), 452 (71% Al), 476 (68% Al), 488 (71% Al), 490 (71% Al), 807 (89% O), 810 (89% O), 811 (89% O), 812 (89% O), 813 (89% O), 817 (89% O), 820 (89% O), 821 (89% O), 822 (89% O), 824 (89% O), 831 (89% O), 854 (90% O), 857 (90% O), 860 (90% O), 861 (90% O), 864 (90% O), 867 (90% O), 869 (90% O), 870 (90% O), 871 (91% O), 872 (91% O), 875 (90% O), 875 (91% O), 875 (91% O), 877 (90% O), 882 (91% O), 883 (91% O), 883 (91% O), 884 (91% O), 959 (92% O), 962 (95% O), 967 (96% O), 979 (97% O), 984 (97% O), 993 (97% O), 994 (95% O), 995 (96% O), 997 (98% O), 998 (98% O), 1002 (97% O), 1003 (98% O), 1005 (94% O), 1006 (92% O), 1012 (96% O), 1013 (97% O), 1016 (98% O), 1016 (95% O), 1020 (100% O). In a polar crystal these are the transverse frequencies.", "Each element's frequency in cm⁻¹, if one of its atoms moved in every primitive cell, all in step, with the other atoms held, as a root mean square over sites and directions: Al 393, W 310 and O 561. The root mean square of all the frequencies at Γ, with the three acoustic ones as zero, is 507 cm⁻¹."]}, "run_times": {"this_calculation": ["Our DFT code, PBE+U DFPT Γ-point phonons with their ground state (68 atoms, 8 k-points): 37 min on 16 vCPUs (AMD EPYC)."]}}